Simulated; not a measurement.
{"formula": "YAl8", "space_group": "Pnma", "property": "Bader charges", "method": {"name": "r²SCAN, with Bader's analysis of the density", "program": "our DFT code", "known_error": "In our tests on over 100 crystals, our DFT code's and VASP's mean charges of an element differed by 0.01 e in the median, and by about 0.3 e at most, in perchlorates, where our DFT code's match a calculation with all the electrons."}, "notes": ["Sites are numbered by element in the order of the structure's list, and are given only where an element's atoms differ by 0.05 e or more.", "A Bader charge is not an oxidation state: in a salt it's usually smaller, and in an alloy it also counts how the atoms share the space.", "Our own script averages the atoms' charges, and gives any maximum of the density on a bond between two like atoms of a non-metal or metalloid to those atoms.", "Electrons between the atoms, as in an electride, count as an atom's unless the density has a maximum there."], "values": {"mean_charges_e": {"Y": 1.46, "Al": -0.18}, "charges_of_unlike_sites_e": {"Al1": 0.05, "Al2": -0.14, "Al3": -0.2, "Al4": -0.36, "Al5": -0.12, "Al6": -0.11, "Al7": -0.31, "Al8": -0.26, "Al9": 0.05, "Al10": -0.06, "Al11": -0.2, "Al12": -0.85, "Al13": -0.48, "Al14": -0.02, "Al15": -0.04, "Al16": 0.14}, "mean_basin_volumes_Å3": {"Y": 16.4, "Al": 18.3}}, "structure": {"cell": {"a": 11.709, "b": 4.091, "c": 27.145}, "sites": [["Y", "4c", 0.022, 0.25, 0.2015], ["Y", "4c", 0.3998, 0.25, 0.9022], ["Al", "4c", 0.002, 0.25, 0.8855], ["Al", "4c", 0.0578, 0.25, 0.706], ["Al", "4c", 0.1171, 0.25, 0.3186], ["Al", "4c", 0.1596, 0.25, 0.5794], ["Al", "4c", 0.1654, 0.25, 0.9611], ["Al", "4c", 0.1756, 0.25, 0.1049], ["Al", "4c", 0.1793, 0.25, 0.4784], ["Al", "4c", 0.1794, 0.25, 0.8198], ["Al", "4c", 0.2783, 0.25, 0.6679], ["Al", "4c", 0.2946, 0.25, 0.2353], ["Al", "4c", 0.3163, 0.25, 0.3875], ["Al", "4c", 0.3507, 0.25, 0.7598], ["Al", "4c", 0.3568, 0.25, 0.5361], ["Al", "4c", 0.4078, 0.25, 0.1361], ["Al", "4c", 0.4503, 0.25, 0.028], ["Al", "4c", 0.4954, 0.25, 0.4596]], "relaxed_in": "r²SCAN", "starting_structure": "a calculated one from the Open Quantum Materials Database"}, "ground_state": {"method": "r²SCAN", "program": "our DFT code", "energy_above_hull_meV_per_atom": 76, "magnetic_order": "none"}, "run_times": {"this_property": ["Our DFT code, r²SCAN single point with Bader charges (72 atoms, 72 k-points): 67 s on 16 vCPUs (AMD EPYC)."]}}